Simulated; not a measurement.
{"formula": "ZnO", "space_group": "I4cm", "property": "band gap", "method": {"name": "HSE06, without phonons or spin–orbit coupling, but for the values that name the coupling", "program": "dft", "known_error": "In our tests on 31 oxides and halides of Zn, Cd, Ga, In, Ge, Sn or Sb, HSE06's gap was nearly always narrower than the measured one, by 0.55 eV on average."}, "caution": "The crystal's structure or ground state is in some doubt; see the notes after the results.", "structure": {"cell": {"a": 6.388, "c": 5.189}, "sites": [["Zn", "8c", 0.1506, 0.6506, 0], ["O", "8c", 0.1503, 0.6503, 0.3803]], "relaxed_in": "r²SCAN", "starting_structure": "a calculated one from the Alexandria database"}, "values": {"band_gap_eV": 2.66, "gap_type": "direct", "valence_top_at": "Γ", "conduction_bottom_at": "Γ", "least_direct_gap_eV": 2.66, "band_gap_with_spin_orbit_eV": 2.65}, "measured": ["Measured on ZnO (P63mc): band gap 3.37 eV (300 K).", "Measured on ZnO (P63mc): band gap 3.44 eV (0 K).", "Measured on ZnO (P63mc): band gap 3.4 eV.", "Measured on ZnO (P63mc): band gap 3.2 eV (300 K).", "Measured on ZnO (P63mc): band gap 3.2 eV (bulk).", "Measured on ZnO (P63mc): band gap 3.34 eV."], "ground_state": {"method": "r²SCAN", "program": "dft", "energy_above_hull_meV_per_atom": 94, "band_gap_eV": 1.37, "magnetic_order": "none"}, "notes_on_the_results": {"notes": ["The gap with spin–orbit coupling is HSE06's, less the 0.01 eV that the coupling takes from the gap in r²SCAN on this structure.", "The remaining notes are on the crystal's structure and ground state.", "The crystal lies 94 meV per atom above another structure of this formula, a measured one (COD 2300450) in space group P6_3mc."]}, "run_times": {"this_property": ["HSE06 single point (8 atoms, 6×6×6 k-mesh): 9 s on 16 vCPUs (Intel Xeon).", "r²SCAN+SOC single point with band energies (8 atoms, 96 k-points, with a search for the band edges over many further k-points): 6 s on 16 vCPUs (AMD EPYC).", "Together these used 4.0 vCPU-minutes.", "Of these, the runs added for a study of the band edges with spin–orbit coupling (methods run: r²SCAN+SOC) used 96 vCPU-seconds.", "A calculation may also rest on runs that weren't added for it."]}}